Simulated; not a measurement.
{"series": "Al(CH2CHCH2)*, on the clean faces of conductors", "what_changes": "the face", "about": "These values are gathered from the members' own records, and the series may have further members that aren't given here. A pair of members is compared in the methods that have both. The methods disagree on it if two put it in opposite orders, each by more than any stated margin, and it's otherwise too close to tell if one is within that margin. Signs are counted likewise. A percentage is null where the mean size is within the margin. Agreement between methods doesn't show that they're right.", "quantities": [{"quantity": "the energy of Al(solid) + 3 CH4(g) → Al(CH2CHCH2)* + 3.5 H2(g), in eV", "methods_and_checks": ["Plane-wave PAW DFT. rev-vdW-DF2 made the structures and vibrations, from starts that learned potentials proposed, and r²SCAN+rVV10, optB88-vdW and RPBE are single points on those structures. optB88-vdW is close kin to rev-vdW-DF2, so their agreement shows little, and RPBE has no dispersion, so it binds large fragments too weakly. A star marks what is adsorbed. Each fragment is alone in its cell on a clean face, where a film that grows is crowded and rough. Energies are electronic, with no zero-point energy unless they say so. Against 9 binding energies of H, O and small molecules on Ru, Rh and Ir, derived from measurements, the mean absolute error was 0.33 eV (29% of the mean size) in rev-vdW-DF2, 0.49 (43%) in r²SCAN+rVV10, 0.33 (29%) in optB88-vdW and 0.29 (25%) in RPBE. In rev-vdW-DF2, all of them were too strong. RPBE's error is mostly that of NH₃ and two alkanes, which it binds too weakly or not at all. In rev-vdW-DF2, 7 differences between them of over 0.2 eV (0.61 on average) were 25% off, and 100% had the right sign. So rev-vdW-DF2 missed our pass mark (0.2 eV and 25%, with differences under 50% off and 85% right in sign). Trends between faces are barely tested. No measured case had a halogen, a precursor or a large ligand, or was on Mo or a compound. In all 26 whole reactions that were checked against tabulated enthalpies (of metal halides, carbonyls and RuO₄), all four methods put the way from the gaseous precursor to the film too far uphill, by a mean 1.6 to 1.9 eV a molecule (47% to 57% of the mean size). Their spread doesn't show this error, and how it's shared among the steps is unknown."], "members": [{"member": "CoAl(110)", "rev-vdW-DF2": 1.24, "r²SCAN+rVV10": 1.3, "optB88-vdW": 1.31, "RPBE": 2.5}, {"member": "NiAl(100)", "note": "In DFT 1 of its 5 starts didn't stay whole, and the lowest of those became Al* + CH2CHCH2*, so this minimum may be a high and short-lived one, whose energy is no guide to how strongly the face binds it.", "rev-vdW-DF2": 1.66, "r²SCAN+rVV10": 1.93, "optB88-vdW": 1.53, "RPBE": 2.77}, {"member": "NiAl(110)", "rev-vdW-DF2": 2.32, "r²SCAN+rVV10": 2.55, "optB88-vdW": 2.19, "RPBE": 3.09}, {"member": "Ni₂Al₃(10-11)", "rev-vdW-DF2": 2.19, "r²SCAN+rVV10": 2.59, "optB88-vdW": 2.03, "RPBE": 3.04}, {"member": "RhAl(110)", "rev-vdW-DF2": 1.63, "r²SCAN+rVV10": 1.87, "optB88-vdW": 1.5, "RPBE": 2.47}], "agreement": {"margin": 0.05, "all methods but RPBE": {"on_each_member's_sign": {"agree": 5, "disagree": 0}, "on_each_pair's_order": {"agree": 8, "disagree": 0, "too_close_to_tell": 2}}, "all methods": {"on_each_member's_sign": {"agree": 5, "disagree": 0}, "on_each_pair's_order": {"agree": 7, "disagree": 0, "too_close_to_tell": 3}}, "r²SCAN+rVV10 against rev-vdW-DF2": {"on_each_member's_sign": {"agree": 5, "disagree": 0}, "on_each_pair's_order": {"agree": 8, "disagree": 0, "too_close_to_tell": 2}, "mean_difference": 0.24, "mean_absolute_difference_as_percent_of_the_mean_size": 13.3, "mean_absolute_difference_in_changes_between_members_as_percent_of_their_mean_size": 26.5}, "optB88-vdW against rev-vdW-DF2": {"on_each_member's_sign": {"agree": 5, "disagree": 0}, "on_each_pair's_order": {"agree": 9, "disagree": 0, "too_close_to_tell": 1}, "mean_difference": -0.096, "mean_absolute_difference_as_percent_of_the_mean_size": 6.9, "mean_absolute_difference_in_changes_between_members_as_percent_of_their_mean_size": 16.9}, "RPBE against rev-vdW-DF2": {"on_each_member's_sign": {"agree": 5, "disagree": 0}, "on_each_pair's_order": {"agree": 7, "disagree": 0, "too_close_to_tell": 3}, "mean_difference": 0.966, "mean_absolute_difference_as_percent_of_the_mean_size": 53.4, "mean_absolute_difference_in_changes_between_members_as_percent_of_their_mean_size": 46.0}}}]}